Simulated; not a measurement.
{"formula": "La4GeS3", "space_group": "R-3m", "property": "relaxed structure and formation energy", "method": {"name": "r²SCAN+rVV10", "program": "dft"}, "notes": ["A learned potential took the relaxation's first steps, and DFT finished it. No distortion of lower symmetry was looked for, except any that an order of spins or orbitals brings, so the crystal may be unstable against one.", "The hull is built from a list of measured and predicted phases of these elements, in the same method. Most of those were relaxed by a learned potential and then loosely by DFT, which in a few left the potential's cell as it was.", "The states at the Fermi level are averaged over about 0.1 eV.", "A label such as La1 counts that element's sites, in the structure's order.", "The formation energy is relative to double hcp La, diamond Ge and orthorhombic S₈."], "values": {"formation_energy_eV_per_atom": -2.087, "energy_above_hull_meV_per_atom": 54, "cohesive_energy_eV_per_atom": 5.86, "band_gap_eV": 0.0, "states_at_fermi_level_per_eV_per_atom": 0.32, "unenhanced_sommerfeld_coefficient_mJ_per_K2_per_mol_of_atoms": 0.76, "density_g_per_cm3": 5.62, "volume_Å3_per_atom": 26.75, "magnetic_order": "none", "dimensions_of_bonding": 3, "is_polar": false, "nearest_neighbours_Å": {"La–S": 2.94, "La–Ge": 3.01}, "neighbours": {"La1": "6 S (3 at 2.94 and 3 at 2.97 Å) [LaS₆ octahedron]", "La2": "3 Ge at 3.01 Å and 3 S at 3.05 Å", "Ge": "6 La at 3.01 Å [octahedron]", "S1": "6 La at 2.94 Å", "S2": "6 La (3 at 2.97 and 3 at 3.05 Å)"}, "lowest_mixture_of_other_formulas": [{"formula": "La5GeS4", "space_group": "I4/m", "share_of_atoms": 0.625, "formation_energy_eV_per_atom": -2.205, "structure_is_from": "Alexandria"}, {"formula": "La3GeS2", "space_group": "Immm", "share_of_atoms": 0.375, "formation_energy_eV_per_atom": -2.019, "structure_is_by_analogy": true}], "energy_above_that_mixture_meV_per_atom": 48}, "structure": {"cell": {"a": 4.246, "c": 41.129}, "sites": [["La", "6c", 0, 0, 0.1271], ["La", "6c", 0, 0, 0.3757], ["Ge", "3a", 0, 0, 0], ["S", "3b", 0, 0, 0.5], ["S", "6c", 0, 0, 0.247]], "relaxed_in": "r²SCAN+rVV10", "before_relaxation": {"source": "a guess, made by putting other elements into another crystal's structure, and relaxing or resizing it with learned potentials", "space_group": "R-3m", "cell": {"a": 4.245, "c": 41.616}, "sites": [["La", "6c", 0, 0, 0.1271], ["La", "6c", 0, 0, 0.3756], ["Ge", "3a", 0, 0, 0], ["S", "3b", 0, 0, 0.5], ["S", "6c", 0, 0, 0.2462]]}}, "notes_on_the_results": {"notes": ["Through its 6 S, La1 shares edges with 12 La, and corners with 6 La (La–S–La 178 to 180°). Through its 3 S, La2 shares edges with 3 La, and corners with 9 La (La–S–La 88 to 178°). That count leaves out Ge.", "The crystal lies 54 meV per atom above another structure of this formula, one built by analogy with a form of Ce₄GeS₃, in space group I4/mmm. That structure has a formation energy of −2.141 eV per atom and 26.6 Å³ per atom, and is listed with 8 atoms in its primitive cell. On its own mesh of k-points, that structure's gap is zero in r²SCAN+rVV10.", "The relaxed crystal is itself among the listed phases, one built by analogy with a form of Y₄GeS₃.", "No lower state came from starting with parallel or opposed spins."], "on_the_method": {"known_error": "On compounds with a large volume per atom in our tests, it missed measured formation enthalpies by 0.06 eV per atom and volumes by 1.7% on average. Its competing phases and elements may have used any of our builds. Put on one zero, their energies agreed within 0.13 meV per atom in nine of ten, but about one magnetic run in fifty ended in another state."}}, "run_times": {"relaxation_and_ground_state": ["The learned potential PET-MAD, first guess at the structure, which DFT may not use (8 atoms): 9 s on 4 vCPUs (Intel Xeon).", "r²SCAN+rVV10 single point, 9 runs (8 atoms): from 6 s (169 k-points, light settings) to 16 s (169 k-points, spin-polarised, light settings) on 4 vCPUs (AMD EPYC), summing to 96 s.", "r²SCAN+rVV10 single point, 3 runs (16 atoms, spin-polarised, light settings): from 8 s (100 k-points) to 18 s (98 k-points) on 16 vCPUs (AMD EPYC), summing to 37 s.", "r²SCAN+rVV10 relaxation (8 atoms, 196 k-points, 5 steps): 9 s on 16 vCPUs (AMD EPYC).", "r²SCAN+rVV10 single point with band energies (8 atoms, 256 k-points, bands at 111 k-points): 9 s on 16 vCPUs (AMD EPYC).", "Together these used 22 vCPU-minutes."]}}